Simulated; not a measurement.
{"formula": "MgSiO3", "space_group": "C2/c", "property": "Seebeck coefficient against doping and temperature", "of": {"carriers": "holes"}, "method": {"name": "Boltzmann equation at a constant relaxation time, on HSE06's bands with spin–orbit coupling, as our own script fitted them to its levels and r²SCAN's", "program": "The DFT code and BoltzTraP2 26.3.1"}, "notes": ["BoltzTraP2 interpolated the bands from 172 k-points that symmetry leaves distinct, and misses further points near the edges by about 1 meV.", "Each mass is that of one parabolic band with as many holes and the same conductivity or Seebeck coefficient.", "The values without an axis are for grains of all orientations side by side. In so low a symmetry the axes are the conductivity's principal ones, which are found anew at each doping and temperature.", "While one sign of carrier conducts, the coefficient depends on how the relaxation time changes with energy, and not on its length. The second set of values has scattering in proportion to the density of states, which in doped crystals missed measurements by more, nearly always falling short, and sometimes had the wrong sign.", "The highest power factor is sought among the dopings of 10¹⁷ to 10²¹ per cm³ that give the coefficient the carriers' own sign, and leave the Fermi level within 0.5 eV of the gap.", "Doping only moves the Fermi level in the static crystal's bands, which is crude at 10²¹ per cm³. Phonon drag and polarons are left out, and whether the crystal can be so doped or so heated isn't calculated.", "The remaining notes are on the crystal's structure and ground state.", "The gap in r²SCAN is typically 20 to 30% too narrow, by our tests."], "caution": "Some of these results are doubtful; see the notes after them.", "structure": {"cell": {"a": 10.064, "b": 8.719, "c": 5.309, "beta": 112.5}, "sites": [["Mg", "4e", 0, 0.0976, 0.25], ["Mg", "4e", 0, 0.7378, 0.25], ["Si", "8f", 0.2081, 0.4097, 0.2039], ["O", "8f", 0.1183, 0.0931, 0.6647], ["O", "8f", 0.1222, 0.2521, 0.1579], ["O", "8f", 0.1513, 0.4709, 0.8827]], "relaxed_in": "r²SCAN", "starting_structure": "a calculated one from the Materials Project"}, "values": {"net_doping_per_cm3": [1e+18, 1e+19, 1e+20, 1e+21], "seebeck_coefficient_microvolt_per_K": {"300 K": [672, 474, 278, 106], "600 K": [745, 547, 349, 155], "900 K": [778, 579, 381, 182]}, "seebeck_coefficient_with_scattering_by_density_of_states_microvolt_per_K": {"300 K": [611, 413, 220, 61], "600 K": [703, 505, 308, 125], "900 K": [748, 549, 352, 158]}, "seebeck_coefficient_by_axis_microvolt_per_K": {"best conducting": {"300 K": [675, 477, 282, 115], "600 K": [753, 555, 357, 164], "900 K": [781, 583, 384, 185]}, "second": {"300 K": [664, 466, 270, 89], "600 K": [729, 531, 333, 135], "900 K": [768, 570, 372, 176]}, "third": {"300 K": [668, 470, 274, 93], "600 K": [735, 536, 338, 143], "900 K": [772, 574, 376, 179]}}, "conductivity_over_relaxation_time_1e18_per_ohm_m_s": {"300 K": [0.0068, 0.068, 0.66, 5.4], "600 K": [0.0049, 0.049, 0.48, 4.2], "900 K": [0.0037, 0.037, 0.37, 3.3]}, "conductivity_over_relaxation_time_by_axis_1e18_per_ohm_m_s": {"best conducting": {"300 K": [0.013, 0.13, 1.2, 11], "600 K": [0.0096, 0.096, 0.95, 8.5], "900 K": [0.0075, 0.075, 0.74, 6.7]}, "second": {"300 K": [0.0047, 0.047, 0.46, 3.5], "600 K": [0.0031, 0.031, 0.3, 2.4], "900 K": [0.0022, 0.022, 0.21, 1.8]}, "third": {"300 K": [0.0031, 0.031, 0.3, 2.4], "600 K": [0.0021, 0.021, 0.2, 1.7], "900 K": [0.0015, 0.015, 0.15, 1.3]}}, "fermi_level_below_the_valence_band_top_eV": {"300 K": [-0.14, -0.08, -0.02, 0.07], "600 K": [-0.34, -0.22, -0.1, 0.04], "900 K": [-0.56, -0.38, -0.2, -0.01]}, "conductivity_mass_in_electron_masses": {"300 K": [4.1, 4.2, 4.2, 5.2], "600 K": [5.7, 5.7, 5.8, 6.7], "900 K": [7.6, 7.6, 7.7, 8.6]}, "seebeck_mass_in_electron_masses": {"300 K": [4.0, 4.0, 4.0, 3.9], "600 K": [3.5, 3.5, 3.5, 3.2], "900 K": [3.0, 3.0, 3.0, 2.7]}, "highest_power_factor_over_relaxation_time_1e10_W_per_m_K2_s": {"300 K": 7.1, "600 K": 11, "900 K": 11}, "doping_at_that_power_factor_per_cm3": {"300 K": 4e+20, "600 K": 7e+20, "900 K": 9e+20}, "seebeck_coefficient_at_that_power_factor_microvolt_per_K": {"300 K": 161, "600 K": 187, "900 K": 192}, "gap_of_these_bands_eV": 6.58}, "ground_state": {"method": "r²SCAN", "program": "dft", "energy_above_hull_meV_per_atom": 7, "magnetic_order": "none"}, "notes_on_the_results": {"notes": ["The bands are r²SCAN's, corrected by a fit to HSE06's own levels at 38 k-points. Near the edges the fit misses a point that is left out of it by about 2 meV, on average.", "The bands have a gap of 6.58 eV, against a gap of 5.49 eV in r²SCAN with spin–orbit coupling.", "Within 0.3 eV of their top, the valence bands have maxima at the zone-boundary point k = (1, 0, 0) (one valley). Here k is in the reciprocal axes of the conventional cell. Valleys with a barrier of under 15 meV between them count as one.", "The remaining notes are on the crystal's structure and ground state.", "The crystal lies 7 meV per atom above another structure of this formula, a measured one (COD 1548551) in space group P2_1/c."], "on_the_method": {"known_error": "In our only tests with gaps over 1 eV in r²SCAN, on three oxides and TiCoSb, whose gaps reach 2.2 eV, it fell short of all 14 measured coefficients, typically by a third."}}, "run_times": {"this_property": ["r²SCAN+SOC single point with band energies, 5 runs (20 atoms, 45 k-points): from 10 s (bands at 11 k-points) to 33 s (bands at 105 k-points) on 16 vCPUs, summing to 96 s.", "Gaussian-process model of a hybrid's correction to the bands, 3 runs: 1 s each on 4 vCPUs (Intel Xeon), summing to 3 s.", "HSE06+SOC single point with band energies, 2 runs (20 atoms, 18 k-points, light settings): 1.9 min (bands at 12 k-points) and 2.1 min (bands at 18 k-points) on 16 vCPUs (AMD EPYC).", "BoltzTraP2, band interpolation and Boltzmann transport (20 atoms, 9 bands, 172 irreducible k-points): 5 s on 4 vCPUs (Intel Xeon).", "BoltzTraP2, band interpolation and search for valleys (20 atoms, 9 bands, 172 irreducible k-points): 2 s on 4 vCPUs (Intel Xeon).", "Together these used 91 vCPU-minutes."]}}